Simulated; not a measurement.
{"formula": "LiYbO2", "space_group": "I4_1/amd", "property": "a calculation that gave no result", "of": {"calculation": "a search for hops corrected by DFT", "settings": {"ion": "Li", "by": "vacancy", "directions": 1}}, "method": {"name": "a search for hops corrected by DFT, for the crystal as relaxed in r²SCAN", "program": "UPET 0.3.1, and the DFT code"}, "notes": ["The remaining notes are on the crystal's structure and ground state.", "A real form can lie above another if it is made at high pressure or temperature. DFT can also misrank two forms, as r²SCAN puts rutile above anatase, and hcp Co above bcc.", "r²SCAN binds trivalent Yb too weakly, by about 0.6 eV for each Yb atom beyond its usual error, and divalent YbCl₂ by 0.4, in our tests against measurement. It also puts Yb's filled 4f levels too high, which narrows the gap of a compound of divalent Yb or closes it.", "The ground state's two gaps alone don't show whether spin–orbit coupling has inverted the bands.", "Beside the open 4f shell of trivalent Ce, Eu or Yb, the gap in r²SCAN usually opens at the 4f levels, and was 4 to 8 times too narrow in our tests on five oxides.", "With spin–orbit coupling a gap in r²SCAN is usually too narrow, unless the bands are inverted, so it needn't be nearer the real one than the gap without.", "r²SCAN can choose the wrong magnetic order, or give one to a crystal that really has none."], "caution": "Some of these results are doubtful; see the notes after them.", "structure": {"origin_choice": 2, "cell": {"a": 4.371, "c": 10.03}, "sites": [["Li", "4a", 0, 0.75, 0.125], ["Yb", "4b", 0, 0.25, 0.375], ["O", "8e", 0, 0.25, 0.1498]], "relaxed_in": "r²SCAN", "starting_structure": "a calculated one from the Materials Project"}, "ground_state": {"method": "r²SCAN", "program": "dft", "energy_above_hull_meV_per_atom": 14, "magnetic_order": "ferromagnetic", "kind_of_order_is_decided_in_this_method": false}, "notes_on_the_results": {"notes": ["Those differ slightly, which adds to the error of any difference between the runs, and can by itself fail a check.", "It was stopped before it finished.", "The remaining notes are on the crystal's structure and ground state.", "The crystal lies 14 meV per atom above another structure of this formula, one built by analogy with a form of LiDyO₂, in space group Pnma.", "The magnetic order is undecided, since no other order was obtained on this structure.", "A distortion to a lower symmetry strains the crystal by up to 0.3% and shifts atoms by up to 0.06 Å, which is averaged out in the structure that is given."]}, "run_times": {"this_calculation": ["The learned potential PET-OMat, relaxations and nudged elastic bands for a vacancy's hops, then single points of the smaller cell in MACE-MPA-0 (127 atoms, at least 1 path, minima and saddles relaxed again with 255 atoms): 2.0 min on 16 vCPUs (AMD EPYC).", "The learned potential PET-OMat, finite-difference Hessian to precondition DFT's steps, 2 runs (127 atoms): 77 to 79 s each on 4 vCPUs (AMD EPYC).", "r²SCAN single point, with its SCF unconverged, 6 runs (127 atoms, 4 k-points, spin-polarised, charged cell): 26 to 47 min each on 16 vCPUs (Intel Xeon), summing to 3.3 h.", "r²SCAN single point, 2 runs (127 atoms, 4 k-points, spin-polarised, charged cell): 69 s to 2.2 min each on 16 vCPUs (Intel Xeon).", "r²SCAN single point, 6 runs (127 atoms, 4 k-points, spin-polarised, charged cell): 2.1 to 8.6 h each on 32 vCPUs (Intel Xeon), summing to 37 h.", "Together these used 1243 vCPU-hours."]}}